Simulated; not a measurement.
{"formula": "AgNi(SO4)2", "space_group": "C2/m", "property": "electric field gradients and quadrupole couplings", "method": {"name": "r²SCAN+U (U = 2.4 eV on Ni)", "program": "our DFT code", "known_error": "In our tests on 74 crystals, none a known magnet or with a U, 83 quadrupole couplings lay typically 10% from the measured ones, but small ones can be far off, and in four salts with nearly degenerate d orbitals Fe's Mössbauer splittings were mostly 1.6 to 3 times too large."}, "notes": ["The gradients are for atoms at rest. Vzz is the tensor's principal value of largest size. A coupling is the size of eQVzz/h, for the isotope's tabulated quadrupole moment Q (Stone, IAEA, INDC(NDS)-0833, 2021). A site's number counts its element's sites in the structure's order.", "The gradient at Ni is less sure than the known error says. In our repeats of gradients over 0.3 × 10²¹ V/m² that passed our other checks, our DFT code's and VASP's sizes differed by over a quarter at 17 of 48 sites of Ni and 12 of 44 of Ir, against 4% of all others.", "The gradients are those of the magnetic state, whose order, uneven filling of the orbitals or slight distortion can give a site a gradient or an asymmetry that the structure's symmetry forbids. Where it makes a site's atoms differ, the largest is given. An NQR line leaves out the hyperfine field of that order, which would split it.", "The remaining notes are on the crystal's structure and ground state.", "r²SCAN+U can choose the wrong magnetic order, or give one to a crystal that really has none."], "caution": "The crystal's structure or ground state is in some doubt; see the notes after the results.", "values": {"sites": {"Ag": {"Vzz_1e21_V_per_m2": 12.7, "asymmetry": 0.42}, "Ni": {"Vzz_1e21_V_per_m2": -1.89, "asymmetry": 0.57, "isotope": "61Ni", "quadrupole_coupling_size_MHz": 7.42, "highest_NQR_line_MHz": 3.9}, "S": {"Vzz_1e21_V_per_m2": -0.36, "asymmetry": 0.57, "isotope": "33S", "quadrupole_coupling_size_MHz": 0.604, "highest_NQR_line_MHz": 0.318}, "O1": {"Vzz_1e21_V_per_m2": 14.1, "asymmetry": 0.31, "Vzz_axis": "towards a neighbouring S", "isotope": "17O", "quadrupole_coupling_size_MHz": 8.75, "highest_NQR_line_MHz": 2.58}, "O2": {"Vzz_1e21_V_per_m2": 13.9, "asymmetry": 0.64, "Vzz_axis": "at 12° to its shortest bond (to S)", "isotope": "17O", "quadrupole_coupling_size_MHz": 8.62, "highest_NQR_line_MHz": 2.42}, "O3": {"Vzz_1e21_V_per_m2": 13.9, "asymmetry": 0.46, "Vzz_axis": "towards a neighbouring S", "isotope": "17O", "quadrupole_coupling_size_MHz": 8.62, "highest_NQR_line_MHz": 2.49}}}, "structure": {"cell": {"a": 8.042, "b": 5.249, "c": 6.852, "beta": 93.12}, "sites": [["Ag", "2a", 0, 0, 0], ["Ni", "2c", 0, 0, 0.5], ["S", "4i", 0.3484, 0, 0.272], ["O", "4i", 0.2405, 0, 0.4352], ["O", "4i", 0.2583, 0, 0.0776], ["O", "8j", 0.0428, 0.2691, 0.7188]], "relaxed_in": "r²SCAN+U (U = 2.4 eV on Ni)", "starting_structure": "a calculated one, made by putting other elements into a structure from the Materials Project or the Crystallography Open Database and relaxing it with the learned potential PET-OMat"}, "ground_state": {"method": "r²SCAN+U", "program": "our DFT code", "energy_above_hull_meV_per_atom": 7, "magnetic_order": "antiferromagnetic"}, "notes_on_the_results": {"notes": ["By Löwdin's projections, O1's p orbital along the axis of Vzz holds 1.47 electrons, and the two across it 1.79 each on average; O2's p orbital along the axis of Vzz holds 1.45 electrons, and the two across it 1.77 each on average; O3's p orbital along the axis of Vzz holds 1.46 electrons, and the two across it 1.80 each on average. These counts move charge from anions to cations, so they compare only between sites with like neighbours, and to about 0.03 electron. In our tests such counts followed large changes of a gradient, but not always those of about 10%.", "The remaining notes are on the crystal's structure and ground state.", "The crystal lies 7 meV per atom above another structure of this formula, one from our own calculations in space group P-1.", "The electrons with a U may settle in several states, and this is the lowest that a search found in this cell.", "The crystal has moments on Ag, which has no U, and in our tests on such compounds so narrow a gap in r²SCAN+U was typically a seventh of HSE06's."]}, "run_times": {"this_property": ["Our DFT code, r²SCAN+U single point with electric field gradients (24 atoms, 300 k-points, spin-polarised): 35 s on 16 vCPUs (AMD EPYC).", "Our DFT code, r²SCAN+U single point (24 atoms, 300 k-points, spin-polarised): 45 s on 16 vCPUs (AMD EPYC).", "Together these used 21 vCPU-minutes."]}}